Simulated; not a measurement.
{"step": "Ru(PF2)(PF3)* → Ru(PF2)* + PF3*", "face": "Ru(0001)", "about": "Part of a network of reactions for the thermal atomic layer deposition of Ru on itself. The slab was cut from the crystal at rev-vdW-DF2's lattice (a = 2.711, c = 4.276 Å), and is 6.4 Å thick, with its lowest 50% of atoms held. In rev-vdW-DF2's tests of this slab with Cl, CO and an adatom, a finer k-mesh than the energies' moved an energy of adsorption by up to 0.01 eV (0.5%), a wider cell (where the site was the same) by 0.01 eV (0.6%), and more held layers by 0.07 eV (3.3%), where the percentages are of those energies' mean size.", "method": "Plane-wave PAW DFT in our DFT code. rev-vdW-DF2 made the structures and vibrations, from starts that learned potentials proposed, and r²SCAN+rVV10, optB88-vdW and RPBE are single points on those structures. optB88-vdW is close kin to rev-vdW-DF2, so their agreement shows little, and RPBE has no dispersion, so it binds large fragments too weakly. A star marks what is adsorbed. Each fragment is alone in its cell on a clean face, where a film that grows is crowded and rough. Energies are electronic, with no zero-point energy unless they say so. The slab is Ru64, with its lowest 32 atoms held, in a cell of 1.02 nm² by 22.5 Å, with a dipole correction. Its k-mesh is 2×2 shifted for structures and 3×3 shifted for energies, which are extrapolated from a Gaussian smearing of 0.2 eV. Each energy had a search for lower electronic states. rev-vdW-DF2's also tested for a magnet, and the other methods have spin only where it found one. Wavenumbers are with the slab held still, so by the reduced mass the stretch of a bond to one of its atoms is too low, by up to about half where that atom is much the lighter. Reactants and products are each at their lowest found, and apart, from runs that aren't among those timed here. Atoms count as bonded within 1.22 times the sum of their covalent radii plus 0.1 Å, and hollows of different stacking aren't told apart.", "search": "The learned potential PET-MAD began 18 scans and 40 guesses with the bonds half made, and refined the lowest, which it also tried at 24 other places. Another learned potential climbed from 32 copies of the lowest tops. DFT tried 4 of the lowest paths, and a lower one may exist. Moves between sites and conformers are taken to be faster than the step. One calculator jumped between all these structures, which is the likely cause of any warning on its trajectory's energy.", "known_errors": ["Against 15 barriers of small molecules on Ru, Rh, Ir and NiAl, derived from measurements (three are those of functionals that match molecular beams, one of them RPBE), the mean absolute error was 0.41 eV (46% of the mean size) in rev-vdW-DF2, 0.50 (55%) in r²SCAN+rVV10, 0.35 (39%) in optB88-vdW and 0.16 (18%) in RPBE. On average rev-vdW-DF2 put the 7 from the gas 0.56 eV (77%) too low, the 5 splittings on the surface 0.29 eV (31%) too low and the 3 recombinations 0.28 eV (22%) too high. In rev-vdW-DF2, 29 differences between them of over 0.2 eV (0.87 on average) were 58% off, and 86% had the right sign. So rev-vdW-DF2 missed our pass mark (0.2 eV and 25%, with differences under 50% off and 85% right in sign). RPBE met it. Trends between faces are barely tested. No measured case had a halogen, a precursor or a large ligand, or was on Mo or a silicide.", "In all 26 whole reactions that were checked against tabulated enthalpies (of metal halides, carbonyls and RuO₄), all four methods put the way from the gaseous precursor to the film too far uphill, by a mean 1.6 to 1.9 eV a molecule (47% to 57% of the mean size). Their spread doesn't show this error, and how it's shared among the steps is unknown.", "A random 162 steps were searched again on PET-MAD alone, about three times as hard and from another seed. In rev-vdW-DF2 its top was over 0.1 eV lower (about 14% of a typical barrier) in 24, and that much higher in 11. Only 10 of the lower ones were converged saddles that lead to the products, and those were at most 0.5 eV lower.", "As a test of the program alone, VASP made r²SCAN+rVV10 single points on the same structures for 1099 steps of smaller fragments without spin. Its barriers differed from our DFT code's by a mean 0.004 eV (0.6% of their mean size), and by at most 0.03."], "outcome": "The top is a saddle that was converged on DFT's forces, with a negative curvature along its mode. DFT relaxations from its two sides gave the structures before and after it. Those could stop at 0.05 eV/Å, so either may be a shelf and no true minimum.", "top_above_the_reactants_eV": {"rev-vdW-DF2": 0.28, "r²SCAN+rVV10": 0.44, "optB88-vdW": 0.27, "RPBE": 0.22, "range": "0.22 eV, 73% of their mean size (0.17 eV without RPBE)"}, "reaction_energy_eV": {"rev-vdW-DF2": 0.02, "r²SCAN+rVV10": 0.14, "optB88-vdW": 0.04, "RPBE": -0.06, "range": "0.20 eV, of values near zero (0.12 eV without RPBE)", "signs": "differ, but only by RPBE's"}, "rates": {"about": "By transition-state theory, at kT/h over the highest in free energy of the top and the two sides, with no tunnelling, diffusion or count of equivalent paths. Where two fragments meet, a constant is per site, and is to be multiplied by both coverages. The adsorbate's atoms vibrate harmonically on a rigid slab, with imaginary modes and those under 50 cm⁻¹ raised to that, which understates the entropy of what is loosely bound.", "°C": [200, 300, 400], "forward": {"rev-vdW-DF2_zero_point_change_to_the_top_eV": -0.02, "rev-vdW-DF2_prefactor_over_the_top_at_300_°C_per_s": "6.6e+12", "log10_rate_constant_per_s": {"rev-vdW-DF2": [10.0, 10.5, 10.9], "r²SCAN+rVV10": [8.3, 9.1, 9.7], "optB88-vdW": [10.1, 10.6, 10.9], "RPBE": [10.7, 11.1, 11.3], "range": [2.4, 2.0, 1.6], "range_without_RPBE": [1.8, 1.5, 1.2]}}, "backward": {"rev-vdW-DF2_zero_point_change_to_the_top_eV": -0.01, "rev-vdW-DF2_prefactor_over_the_top_at_300_°C_per_s": "2.5e+12", "log10_rate_constant_per_s": {"rev-vdW-DF2": [9.7, 10.2, 10.5], "r²SCAN+rVV10": [9.2, 9.8, 10.2], "optB88-vdW": [10.0, 10.4, 10.7], "RPBE": [9.6, 10.1, 10.4], "range": [0.8, 0.6, 0.5], "range_without_RPBE": [0.8, 0.6, 0.5]}}}, "in_rev-vdW-DF2": {"apart": {"Ru(PF2)(PF3)*": "Ru to 4 Ru; P to 1 Ru (×2)", "Ru(PF2)*": "Ru to 3 Ru; P to 3 Ru", "PF3*": "P to 1 Ru"}, "along_the_path": {"before": {"eV_against_the_top_on_the_structures_mesh": -0.11, "parting_Ru1–F4_Å": 2.33, "bonded": "Ru to 3 Ru; P to 1 Ru; P to 3 Ru"}, "top": {"eV_against_the_top_on_the_structures_mesh": 0.0, "parting_Ru1–F4_Å": 2.68, "bonded": "Ru to 3 Ru; P to 1 Ru; P to 3 Ru"}, "after": {"eV_against_the_top_on_the_structures_mesh": -0.04, "parting_Ru1–F4_Å": 3.22, "bonded": "Ru to 3 Ru; P to 1 Ru; P to 3 Ru"}}, "at_the_top": {"bonds_to_the_slab_Å": {"Ru1–Ru(s)": [2.48, 2.54, 2.73], "P3–Ru(s)": [2.19], "P7–Ru(s)": [2.28, 2.68, 2.75]}, "own_bonds_Å": {"F2–P3": 1.58, "P3–F4": 1.63, "P3–F5": 1.58, "Ru1–P7": 2.25, "F6–P7": 1.62, "P7–F8": 1.63}, "bader_charge_e": -0.2, "bader_charges_e": {"Ru1": 0.1, "F2": -0.8, "P3": 2.28, "F4": -0.81, "F5": -0.8, "F6": -0.8, "P7": 1.42, "F8": -0.79}, "work_function_eV": {"clean": 5.3, "with_it": 5.38}, "d_band_centre_of_the_bonded_atoms_when_clean_eV": -1.46, "largest_move_of_a_slab_atom_Å": 0.12, "wavenumbers_cm-1": "38i 26 38 46 52 67 125 155 164 186 190 197 206 212 339 348 384 390 486 668 689 718 808 809", "structure_Å": "Ru1 0.00 0.00 2.09; F2 -2.83 -3.56 3.16; P3 -1.50 -3.60 2.31; F4 -0.78 -2.37 3.09; F5 -0.77 -4.73 3.15; F6 -1.56 2.62 3.00; P7 -0.31 2.23 2.04; F8 0.80 2.72 3.14; Ru(s) 1.15 0.99 0.05; Ru(s) -0.22 -1.29 -0.01; Ru(s) -1.57 0.94 0.06; Ru(s) -1.56 -3.67 0.12; Ru(s) -0.21 3.36 0.06"}}, "run_times": ["a search for a fragment's poses with the learned potential PET-MAD (72 atoms): 690 s on 16 vCPUs (AMD EPYC).", "a search for a step's saddles with the learned potential PET-MAD (72 atoms): 1,428 s on 16 vCPUs (AMD EPYC).", "rev-vdW-DF2 search for a saddle and its ends in our DFT code, with the learned potential PET-MAD choosing the steps, 2 runs (72 atoms): 506 to 1,386 s each on 16 vCPUs (AMD EPYC).", "rev-vdW-DF2 relaxation of a slab in our DFT code (64 atoms): 29 s on 16 vCPUs (AMD EPYC).", "rev-vdW-DF2 single point on a slab in our DFT code, with a search for lower electronic states, 3 runs (64 to 72 atoms): 16 to 394 s each on 16 vCPUs (AMD EPYC).", "r²SCAN+rVV10 single point on a slab in our DFT code, with a search for lower electronic states, 2 runs (64 to 72 atoms): 130 to 171 s each on 16 vCPUs (AMD EPYC).", "optB88-vdW single point on a slab in our DFT code, with a search for lower electronic states, 2 runs (64 to 72 atoms): 32 to 63 s each on 16 vCPUs (AMD EPYC).", "RPBE single point on a slab in our DFT code, with a search for lower electronic states, 2 runs (64 to 72 atoms): 24 to 68 s each on 16 vCPUs (AMD EPYC).", "searches for saddles and their ends with a learned potential, and not DFT (72 atoms): 18 s on one shared H100.", "rev-vdW-DF2 force constants of an adsorbate by finite differences in our DFT code, 2 runs (72 atoms): 339 to 502 s each on 16 vCPUs (AMD EPYC)."]}